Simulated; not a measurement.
{"material": "amorphous Si₆₅Mg₃₅ oxide", "nominal_atomic_percent": {"Mg": 13.21, "O": 62.26, "Si": 24.53}, "how_its_cells_were_made": "The learned potential PET-MAD-S 1.6 cooled 6 melts of about 98 atoms (starting temperature 3400 to 4100 K) at 75 to 90 K/ps, with its pressure corrected to DFT's, to 45% of their starting temperature, and then to 300 K in a few ps. VASP, in r²SCAN+rVV10 without spin, then relaxed each glass's atoms and volume at 0 K. Springs kept the hot anions from pairing. So fast a quench leaves more disorder than a real glass has, and the composition may really crystallise or unmix.", "cell": "Number 2 of 6. One cell's values scatter about the glass's.", "atoms_in_the_cell": {"Mg": 13, "O": 61, "Si": 24}, "structure": {"method": "A learned potential's quench, last relaxed in r²SCAN+rVV10 by our DFT code.", "cubic_cell_side_angstrom": 10.699, "positions_angstrom": {"Mg": [[1.77, 2.94, 5.02], [1.87, 0.29, 8.53], [3.88, 2.9, 10.28], [5.09, 0.6, 3.03], [6.67, 2.17, 8.61], [5.12, 5.33, 1.84], [4.54, 8.46, 1.56], [0.62, 9.23, 6.6], [1.19, 8.28, 10.59], [5.78, 10.45, 0.17], [1.1, 6.71, 8.07], [6.42, 3.76, 4.0], [9.39, 8.15, 4.72]], "O": [[3.21, 4.38, 8.44], [10.28, 6.02, 4.88], [10.41, 3.37, 4.45], [2.16, 5.05, 4.92], [6.09, 1.21, 1.51], [1.57, 10.57, 2.3], [9.64, 2.86, 7.52], [6.7, 6.15, 9.94], [5.86, 2.85, 10.22], [4.56, 0.47, 6.21], [8.4, 10.29, 1.15], [3.93, 4.8, 0.16], [1.5, 7.24, 3.64], [0.11, 0.39, 7.48], [3.05, 5.58, 2.46], [10.53, 8.69, 1.32], [8.19, 0.98, 7.91], [6.89, 9.83, 6.65], [1.95, 10.14, 10.31], [1.44, 2.99, 7.04], [0.17, 5.14, 7.84], [9.44, 8.41, 6.63], [8.92, 6.81, 8.8], [3.99, 10.51, 1.28], [2.85, 3.08, 3.44], [10.48, 1.15, 0.48], [9.17, 5.23, 0.13], [6.86, 7.82, 4.98], [9.37, 5.04, 2.69], [2.9, 10.14, 4.48], [2.68, 7.89, 1.33], [9.19, 1.22, 5.5], [5.56, 1.98, 4.36], [2.45, 9.85, 7.07], [5.49, 8.5, 10.41], [0.3, 3.59, 1.28], [1.43, 7.32, 6.27], [1.98, 6.44, 9.73], [2.28, 1.83, 0.6], [7.99, 4.46, 4.82], [3.64, 2.85, 6.12], [0.67, 6.14, 1.38], [9.32, 1.4, 2.87], [5.87, 7.07, 2.41], [4.57, 8.61, 5.95], [6.19, 0.23, 9.07], [3.24, 1.83, 8.65], [8.2, 2.26, 0.61], [5.77, 9.46, 3.03], [0.88, 1.21, 4.38], [8.3, 8.38, 3.0], [0.25, 8.42, 8.7], [6.06, 2.63, 6.92], [8.36, 9.32, 8.89], [6.29, 7.7, 7.78], [6.42, 3.84, 1.96], [4.36, 6.62, 8.91], [8.23, 7.7, 0.53], [4.85, 4.86, 3.98], [0.26, 9.45, 4.55], [0.72, 2.98, 9.48]], "Si": [[8.27, 6.44, 10.22], [9.07, 1.07, 1.28], [3.59, 9.92, 5.97], [9.56, 1.3, 7.1], [3.31, 4.56, 3.74], [10.03, 1.77, 4.25], [6.61, 2.62, 0.94], [7.33, 10.31, 8.14], [5.73, 7.34, 9.3], [5.07, 1.97, 5.89], [6.13, 8.43, 6.34], [0.25, 3.62, 8.03], [9.42, 4.73, 4.28], [1.96, 6.74, 2.17], [0.75, 2.42, 0.29], [8.99, 8.77, 1.47], [2.44, 0.15, 0.96], [2.99, 3.02, 7.61], [1.22, 6.4, 5.0], [3.33, 5.6, 9.6], [6.63, 8.14, 3.34], [9.39, 8.25, 8.23], [10.22, 5.01, 1.34], [1.39, 10.38, 3.88]]}}, "density": {"method": "The volume that VASP's r²SCAN+rVV10 gave after the learned potential's quench.", "known_error": "It was 4% from the measured density (root mean square) in 45 oxide glasses and dense films.", "g_per_cm3": 2.67}, "thermal_conductivity": {"method": "Calculated by the harmonic theory of Allen and Feldman, in r²SCAN+rVV10 without spin, by our plane-wave PAW DFT code. That relaxed the cell's atoms again at its volume, to 0.003 eV/Å, and found its force constants by perturbation theory, at 500 eV and Γ. They were interpolated to 4×4×4 wavevectors, with the long-ranged forces of the Born charges. A mode's diffusivity sums its couplings to the others by the heat flux, and we gave that sum's delta function a Gaussian's standard deviation of 1.5 meV, which is four spacings of the lower half of the modes. The modes have Bose–Einstein statistics, and the structure is frozen at every temperature. Anharmonicity, the long free paths of sound waves, any electrons' heat and a film's interfaces are left out.", "known_error": "It usually reads low, and it failed its check on films. For about 55 bulk oxide glasses at room temperature, it gave a median 0.8 of the measured value, and 0.65 to 1.1 for eight in ten. About a quarter of those were measured as diffusivities, which we multiplied by our own heat capacities. For 19 oxide and nitride films the median was 0.8 too, but that range was 0.5 to 1.6, and it predicted the changes between one laboratory's films no better than assuming none. In–Zn and In–Ga–Zn oxides read 0.45 to 0.75, and no oxide of Hf or Zr could be checked. Other temperatures are nearly unchecked, and the cold values can be much lower still, as Si₃N₄'s was at 100 K.", "at_300_k_w_per_m_k": 0.999, "along_x_y_and_z_at_300_k_w_per_m_k": [1.0, 0.887, 1.11], "by_temperature_w_per_m_k": {"100 K": 0.471, "150 K": 0.678, "200 K": 0.822, "250 K": 0.924, "300 K": 0.999, "400 K": 1.1, "500 K": 1.16, "600 K": 1.2}}, "dielectric_response": {"method": "Perturbation theory in r²SCAN+rVV10 by our DFT code, on a shifted 2×2×2 mesh, with the ions' part from the harmonic modes at Γ. One soft mode can dominate that part in a cell.", "known_error": "These weren't themselves checked against measurements. In 356 oxide cells both constants were a median 2% above those of a method in VASP, whose static constant erred by about 25% against measured oxides. That one was 1.6 to 1.8 times too high for five of nine films with much La or Zr, and only 0.4 to 0.6 of the four highest measured constants, those of Nb₂O₅, SrTa₂O₆, LaLuO₃ and a bismuth borate.", "electronic_dielectric_constant": 2.46, "static_dielectric_constant": 6.08, "mean_born_charges_e": {"Mg": 2.04, "O": -1.67, "Si": 3.13}}, "run_times": ["r²SCAN+rVV10 relaxation, perturbation theory with a field and Allen–Feldman sums in our DFT code (98 atoms): 383 s on 16 vCPUs (AMD EPYC)."]}